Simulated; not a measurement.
{"formula": "Li2ScIO6", "space_group": "R3", "property": "point defect", "of": {"defect": "C on O's site", "site": ["O", "9b", 0.0116, 0.3794, 0.4465]}, "method": {"name": "HSE06 supercell at one k-point, with the atoms held where r²SCAN left them after a search in PBEsol, and corrected for its size", "program": "VASP 6.6.1, with our DFT code for the band gap and the permittivities, and pydefect 0.10.1 for the correction"}, "notes": ["VASP then ran HSE06 on seven of the defect's structures and on the perfect cell, with the atoms held. Those are the states that were stable in r²SCAN or might become so, and the hybrid hasn't tested any other charge. The valence-band top is the perfect cell's highest level, moved by r²SCAN's step from its k-point to the true top, and the gap of 4.7 eV is HSE06's by our DFT code. These values leave out spin–orbit coupling, which hardly changes the ground state's gap.", "The remaining notes are on the crystal's structure and ground state.", "The gap in r²SCAN is typically 20 to 30% too narrow, by our tests."], "caution": "Some of these results are doubtful; see the notes after them.", "structure": {"cell": {"a": 5.124, "c": 13.735}, "sites": [["Li", "3a", 0, 0, 0], ["Li", "3a", 0, 0, 0.4889], ["Sc", "3a", 0, 0, 0.2123], ["I", "3a", 0, 0, 0.706], ["O", "9b", 0.0116, 0.3794, 0.4465], ["O", "9b", 0.0502, 0.6836, 0.2892]], "relaxed_in": "r²SCAN", "starting_structure": "a calculated one from the Alexandria database"}, "values": {"host_band_gap_eV": 4.67, "stable_charges": null, "transition_levels": [{"charges": "+4/+2", "above_valence_band_eV": 1.46, "below_conduction_band_eV": 3.21}, {"charges": "+2/0", "above_valence_band_eV": 2.96, "below_conduction_band_eV": 1.7}, {"charges": "0/-2", "above_valence_band_eV": null, "below_conduction_band_eV": null}]}, "ground_state": {"method": "r²SCAN", "program": "our DFT code", "energy_above_hull_meV_per_atom": 0, "magnetic_order": "none"}, "notes_on_the_results": {"notes": ["Charges from +4 to −2 were calculated, in a supercell of 80 atoms whose images lie 10.2 Å apart. There, at one mean-value k-point, away from Γ, VASP relaxed 25 defect structures with PBEsol, and then, with r²SCAN, the best at each charge that the defect held. A relaxation stops, often at its first step in the second functional, once it is predicted to gain under 4 meV more in the first or 8 meV in the second, and that gain is counted. One that runs out of steps may have up to 50 meV left. The size correction (after Kumagai and Oba) uses a static permittivity of 13.2 to 19.9 by axis. Of two sites it is on the one that is lowest at a charge of −2, by 0.45 eV in PBEsol. Its other charges were started only there, and on another site its levels may differ.", "The study in r²SCAN has these doubts. At a charge of −2, but for the move of the conduction-band bottom to HSE06's, electrons are bound hardly more deeply than in the perfect crystal, if at all, and may lie on the host. So that charge isn't counted. Whether a charge more negative than 0 is stable isn't known, since that turns on an energy that this method can't give. The hybrid ran only on its structures, so a level beside a charge of −2 isn't settled here either.", "As the Fermi level rises through the gap, the defect's charge seems to go from +4 to +2, then 0, then −2. (+4/+2) lies 1.46 eV above the valence-band top and 3.21 eV below the conduction-band bottom. It takes more than one electron at once (negative U), and there the charge +3 lies 0.20 eV higher. (+2/0) lies 2.96 eV above the valence-band top and 1.70 eV below the conduction-band bottom. It takes more than one electron at once, but there the charge +1 lies 0.02 eV higher, so near that a negative U isn't shown. (0/−2) isn't settled, and came out 3.95 eV above the valence-band top and 0.72 eV below the conduction-band bottom. It takes more than one electron at once (negative U), and there the charge −1 lies 0.36 eV higher.", "Counting from the valence-band top, the study from r²SCAN's energies, in the same gap, has (+4/+2) at 1.48 eV; (+2/+1) at 2.93 eV; (+1/0) at 2.96 eV; (0/−2) at 3.87 eV. Not all of that study's levels are settled.", "At a charge of −2, it has 2 O at 1.27 to 1.33 Å, 1 Sc at 2.35 Å and 1 Li at 2.47 Å, where O had 1 I at 1.87 Å, 2 Li at 2.00 to 2.28 Å and 1 Sc at 2.15 Å (of which 1 Li is now 3.82 Å away and 1 I is now 2.56 Å away), and lies 1.6 Å off the site, and one Li atom has moved 1.3 Å away from the defect's site. At a charge of 0, it has 2 O at 1.28 to 1.31 Å and 1 Sc at 2.32 Å, where O had 1 I at 1.87 Å, 2 Li at 2.00 to 2.28 Å and 1 Sc at 2.15 Å (of which 2 Li are now 2.53 to 3.85 Å away and 1 I is now 2.59 Å away), and lies 1.6 Å off the site, and one Li atom has moved 1.3 Å away from the defect's site. At a charge of +2, it has 2 O at 1.26 to 1.32 Å, where O had 1 I at 1.87 Å, 2 Li at 2.00 to 2.28 Å and 1 Sc at 2.15 Å (of which 2 Li are now 2.61 to 4.04 Å away, 1 Sc is now 2.37 Å away and 1 I is now 2.69 Å away), and lies 1.8 Å off the site, and one Li atom has moved 1.3 Å away from the defect's site. At a charge of +4, it has 2 O at 1.21 Å, where O had 1 I at 1.87 Å, 2 Li at 2.00 to 2.28 Å and 1 Sc at 2.15 Å (of which 2 Li are now 2.52 to 4.20 Å away, 1 Sc is now 3.15 Å away and 1 I is now 2.37 Å away), and lies 1.9 Å off the site, and one Li atom has moved 1.4 Å away from the defect's site.", "At a charge of +3, HSE06 leaves a force of 1.5 eV/Å, net of any in the perfect cell, on an atom of a localised state that misses being stable by 0.20 eV, so that state might gain up to some tenths of an eV by relaxing.", "No charge more positive than +4 was calculated, though it may reach one, so a level may be missing. Only the nearest neighbours are listed, so longer bonds may be left out.", "HSE06 often makes so wide a gap too narrow, by a few tenths of an eV or, in the widest, by over 2 eV, so levels may lie further from one edge or both than is given, and one just inside the true gap may be missed."], "on_the_method": {"known_error": "Only two deep acceptors' levels were checked, which were 0.06 and 0.13 eV deeper than measured."}}, "run_times": {"this_property": ["Our DFT code, r²SCAN single point (10 atoms, 98 k-points): 10 s on 4 vCPUs (Intel Xeon).", "Our DFT code, HSE06 single point with band energies (10 atoms, 4×4×4 k-mesh, bands at 1 k-point): 15 s on 16 vCPUs (Intel Xeon).", "Our DFT code, r²SCAN single point with band energies (10 atoms, 6×6×6 k-mesh, bands at 4 k-points): 16 s on 4 vCPUs (Intel Xeon).", "Our DFT code, r²SCAN DFPT Γ-point phonons, permittivity and Born charges with their ground state (10 atoms, 98 k-points, further k-points of its own for the field's response): 22 s on 16 vCPUs (Intel Xeon).", "pydefect, finite-size charge corrections, 32 runs: 1 to 3 s each on 4 vCPUs, summing to 64 s.", "Its runs, timed or not, include those on the perfect crystal, and the semilocal search for the defect's structures."]}}